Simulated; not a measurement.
{"formula": "MgMn2Si4O12", "space_group": "C2", "property": "magnetic ground state among collinear orders", "method": {"name": "r²SCAN+U (U = 1.7 eV on Mn)", "program": "dft", "known_error": "On oxides and halides with a U in our tests, it told rightly whether a magnet has a net moment or is an antiferromagnet in 158 of 184, missed measured ordered moments by 0.3 μB on average, and gave an order to 10 of 11 that really have none. Its competing phases and elements may have used any of our builds. Put on one zero, their energies agreed within 0.13 meV per atom in nine of ten, but about one magnetic run in fifty ended in another state."}, "notes": ["The moments are spins alone, and a site's is that within a sphere whose radius is about 0.4 of its atom's shortest bond.", "A label such as Mn1 counts that element's sites, in the structure's order.", "In our tests on oxides, the gap in r²SCAN with a U missed measured ones by 0.5 eV on average, and was about as often too wide as too narrow."], "caution": "Some of these results are doubtful; see the notes after them.", "structure": {"cell": {"a": 9.511, "b": 8.487, "c": 5.39, "beta": 108.12}, "sites": [["Mg", "2a", 0, -0.0006, 0], ["Mn", "2a", 0, 0.3727, 0], ["Mn", "2b", 0, 0.1908, 0.5], ["Si", "4c", 0.1986, 0.6876, 0.9718], ["Si", "4c", 0.2007, 0.8644, 0.4788], ["O", "4c", 0.1197, 0.1887, 0.9275], ["O", "4c", 0.1215, 0.0347, 0.4082], ["O", "4c", 0.1213, 0.3521, 0.4207], ["O", "4c", 0.1379, 0.7788, 0.6935], ["O", "4c", 0.1392, 0.7923, 0.1771], ["O", "4c", 0.1436, 0.5108, 0.9632]], "relaxed_in": "r²SCAN+U (U = 1.7 eV on Mn)", "starting_structure": "a calculated one from the Materials Project"}, "values": {"magnetic_order": "ferrimagnetic", "kind_of_order_is_decided_in_this_method": true, "net_moment_μB_per_formula_unit": 0.0, "site_moments_μB": {"Mn1": 3.28, "Mn2": -3.34, "O1": -0.06, "O3": 0.04}, "list_of_orders": [{"order": "the ground state's order (spins opposed in all of the Mn1–Mn2 pairs at 3.11 Å and all at 5.40 Å)", "energy_meV_per_magnetic_atom": -2.0}, {"order": "spins opposed in half of the Mn1–Mn2 pairs at 3.11 Å and half at 5.40 Å", "energy_meV_per_magnetic_atom": -1.1}, {"order": "spins opposed in all of the Mn1–Mn2 pairs at 3.11 Å and half at 5.40 Å", "energy_meV_per_magnetic_atom": -1.0}, {"order": "parallel spins", "energy_meV_per_magnetic_atom": 0}]}, "ground_state": {"method": "r²SCAN+U", "program": "dft", "energy_above_hull_meV_per_atom": 59}, "notes_on_the_results": {"notes": ["By their coarse meshes of k-points, the list's energies can be several meV off.", "Learned potentials relaxed some other structures of this formula and put them higher, and DFT didn't calculate them, so one may still be lower.", "Spins are opposed in all of the Mn1–Mn2 pairs at 3.11 Å.", "This is the lowest state found from ten collinear starts. The list's distances and energies, per Mn, are from rougher runs with fewer k-points, on the structure relaxed from parallel spins. With the full k-points, and relaxed only where that promised a gain, this state lies 2.0 meV per Mn below parallel spins. Relaxing this order promised next to no gain, so its structure is the one to which the parallel start relaxed. In rougher runs, whose k-points may differ, another magnetic order lies only 2.3 meV per Mn above the one that is given, and has a gap in r²SCAN+U that is about 0.5 eV wider. The list leaves out further states, from 0.0 up.", "The electrons with a U may settle in several states, and this is the lowest that a search found in this cell."]}}